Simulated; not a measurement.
{"formula": "Ag4AuIn", "space_group": "C2/m", "property": "orbital make-up of the electronic states", "method": {"name": "r²SCAN, with Löwdin's projections of the states", "program": "our DFT code", "known_error": "In our tests on 61 crystals, our DFT code and VASP agreed within 0.05 eV on a centre and 1 point on a share nine times in ten, but another choice of orbitals often changes a share by 10 to 60% of itself, and typically moves a centre by 0.1 eV, or by 0.3 for an early metal's d and 0.7 for a metal's p."}, "notes": ["Our DFT code projects the states on free atoms' orbitals, made orthogonal by Löwdin's method, and our own script averages over energy, so counts and shares are approximate.", "A shell's centre is the mean energy of the middle 80% of its filled states, over all its element's atoms, and its marks are the means around their 10% and 90% points. Its count includes its share of the bonds, so a formally empty shell has one too.", "Energies are from the Fermi level, and states are counted down to −12 eV, or −17 for In 5s and In 5p. A shell may have gaps between its marks, so its centre is a mean and needn't be a level. Weight in a distant band can pull a mark far out, and the centre too.", "Densities of states are of both spins, and are converged to about 5%, except beside narrow peaks and in dips. Those at the Fermi level are averaged over about 0.1 eV, so beside a steep edge they take in its tail.", "These states are calculated without spin–orbit coupling, which would split Au 5d and In 5p."], "caution": "Some of these results are doubtful; see the notes after them.", "structure": {"cell": {"a": 9.265, "b": 4.243, "c": 5.798, "beta": 108.75}, "sites": [["Ag", "4i", 0.3324, 0, 0.1645], ["Ag", "4i", 0.3329, 0, 0.6693], ["Au", "2a", 0, 0, 0], ["In", "2c", 0, 0, 0.5]], "relaxed_in": "r²SCAN", "starting_structure": "a calculated one from the Alexandria database"}, "values": {"filled_shells": {"Ag 4d": {"electrons_per_atom": 9.8, "centre_eV": -4.97, "lower_mark_eV": -6.3, "upper_mark_eV": -3.6}, "Au 5d": {"electrons_per_atom": 9.7, "centre_eV": -4.56, "lower_mark_eV": -6.2, "upper_mark_eV": -3.2}, "In 5s": {"electrons_per_atom": 1.4, "centre_eV": -6.07, "lower_mark_eV": -8.5, "upper_mark_eV": -1.2}, "In 5p": {"electrons_per_atom": 2.6, "centre_eV": -3.49, "lower_mark_eV": -6.6, "upper_mark_eV": -0.5}}, "states_at_the_fermi_level_per_eV_per_atom": 0.28, "mean_states_per_eV_per_atom_in_ranges_from_the_fermi_level": {"−1.5 to 0 eV": 0.27, "−0.3 to 0 eV": 0.28, "0 to 0.3 eV": 0.27, "0 to 1.5 eV": 0.26}, "shares_at_the_fermi_level_percent": {"In 5p": 32, "Ag 4d": 11, "In 5s": 7, "Au 5d": 4, "the rest": 46}, "states_at_the_fermi_level_per_eV_per_atom_of_its_element": {"Ag 4d": 0.046, "Au 5d": 0.07, "In 5s": 0.12, "In 5p": 0.53}}, "ground_state": {"method": "r²SCAN", "program": "our DFT code", "energy_above_hull_meV_per_atom": 23, "magnetic_order": "none"}, "notes_on_the_results": {"notes": ["Within 1.5 eV of the Fermi level the density of states, per eV and atom and averaged over about 0.1 eV, is highest (0.30) at −0.90 eV. Within 1.5 eV of the Fermi level it is lowest (0.24) at the lower end of that range.", "The rest of the states lies in shells that aren't named, such as most elements' outer s, or in no orbital, as between the atoms. At the Fermi level it is so large that the named shells are a poor description. Most metals' empty p shells aren't projected on, so their neighbours' counts and shares take in part of that weight."]}, "run_times": {"this_property": ["Our DFT code, r²SCAN single point with density of states (6 atoms, 567 k-points, 3,468-point k-mesh for the density of states): 31 s on 16 vCPUs (AMD EPYC)."]}}